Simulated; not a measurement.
{"formula": "Ho2Se3", "space_group": "Fddd", "property": "infrared spectrum", "method": {"name": "r²SCAN+rVV10, from the harmonic vibrations at Γ and the Born charges, with the response to a field in r²SCAN", "program": "our DFT code", "known_error": "In our tests of r²SCAN on 200 measured infrared and Raman lines of 41 crystals, half of the frequencies were within 1.6% and nine in ten within 7%, soft ones worst, but no intensity was compared with a measurement; none of those tests used our PAW files with 4f in the core."}, "notes": ["By symmetry, the optical modes are 6Ag + 7B1g + 9B2g + 8B3g, seen in Raman spectra alone; 6B1u + 8B2u + 7B3u, seen in infrared spectra alone; and 6Au, seen in neither.", "Only a few kinds of bond are examined in naming a mode's motion, so it may also stretch others.", "The lines are at their harmonic, transverse frequencies. Stability away from Γ wasn't calculated. Intensities are areas, averaged over directions and for a mole of the formula as it's written. A relative one has the largest as 100, and is null where symmetry forbids the line. Brackets give the direction of the field that is absorbed. Only the main shares of the kinetic energy are given.", "The remaining notes are on the crystal's structure and ground state.", "Ho is calculated as trivalent, with its 4f electrons held in the core, so their moment and levels are left out. Its PAW file is pslibrary's, regenerated with an added f projector that was set by agreement with VASP.", "The gap in r²SCAN+rVV10 is typically 20 to 30% too narrow, by our tests."], "caution": "Some of these results are doubtful; see the notes after them.", "values": {"infrared_active_lines": 21, "strongest_line_cm-1": 139, "its_intensity_km_per_mol": 192, "total_intensity_km_per_mol": 1363, "highest_polar_longitudinal_frequency_cm-1": 223, "lines": [{"frequency_cm-1": 38, "symmetry": "B2g", "relative_intensity": null, "raman_active": true, "kinetic_energy": "Ho 70%, Se 30%"}, {"frequency_cm-1": 55, "symmetry": "B3g", "relative_intensity": null, "raman_active": true, "kinetic_energy": "Ho 72%, Se 28%"}, {"frequency_cm-1": 63, "symmetry": "B3u (∥ a)", "relative_intensity": 0, "raman_active": false, "kinetic_energy": "Ho 58%, Se 42%"}, {"frequency_cm-1": 63, "symmetry": "B3g", "relative_intensity": null, "raman_active": true, "kinetic_energy": "Ho 73%, Se 27%"}, {"frequency_cm-1": 63, "symmetry": "B2u (∥ b)", "relative_intensity": 0, "raman_active": false, "kinetic_energy": "Ho 76%, Se 24%"}, {"frequency_cm-1": 70, "symmetry": "B1g", "relative_intensity": null, "raman_active": true, "kinetic_energy": "Ho 68%, Se 32%"}, {"frequency_cm-1": 76, "symmetry": "B2u (∥ b)", "relative_intensity": 5, "raman_active": false, "kinetic_energy": "Ho 79%, Se 21%"}, {"frequency_cm-1": 77, "symmetry": "B2g", "relative_intensity": null, "raman_active": true, "kinetic_energy": "Ho 81%, Se 19%"}, {"frequency_cm-1": 77, "symmetry": "B3u (∥ a)", "relative_intensity": 0, "raman_active": false, "kinetic_energy": "Ho 83%, Se 17%"}, {"frequency_cm-1": 78, "symmetry": "Ag", "relative_intensity": null, "raman_active": true, "kinetic_energy": "Ho 80%, Se 20%"}, {"frequency_cm-1": 79, "symmetry": "Au", "relative_intensity": null, "raman_active": false, "kinetic_energy": "Ho 81%, Se 19%"}, {"frequency_cm-1": 85, "symmetry": "B2g", "relative_intensity": null, "raman_active": true, "kinetic_energy": "Ho 75%, Se 25%"}, {"frequency_cm-1": 86, "symmetry": "B1g", "relative_intensity": null, "raman_active": true, "kinetic_energy": "Ho 60%, Se 40%"}, {"frequency_cm-1": 93, "symmetry": "B3g", "relative_intensity": null, "raman_active": true, "kinetic_energy": "Ho 55%, Se 45%"}, {"frequency_cm-1": 101, "symmetry": "Au", "relative_intensity": null, "raman_active": false, "kinetic_energy": "Ho 62%, Se 38%"}, {"frequency_cm-1": 104, "symmetry": "Ag", "relative_intensity": null, "raman_active": true, "kinetic_energy": "Ho 67%, Se 33%"}, {"frequency_cm-1": 104, "symmetry": "B2u (∥ b)", "relative_intensity": 36, "raman_active": false, "kinetic_energy": "Ho 50%, Se 50%"}, {"frequency_cm-1": 109, "symmetry": "B1u (∥ c)", "relative_intensity": 39, "raman_active": false, "kinetic_energy": "Ho 64%, Se 36%"}, {"frequency_cm-1": 110, "symmetry": "B2g", "relative_intensity": null, "raman_active": true, "kinetic_energy": "Se 59%, Ho 41%"}, {"frequency_cm-1": 110, "symmetry": "B3u (∥ a)", "relative_intensity": 52, "raman_active": false, "kinetic_energy": "Ho 71%, Se 29%"}, {"frequency_cm-1": 111, "symmetry": "B3g", "relative_intensity": null, "raman_active": true, "kinetic_energy": "Ho 67%, Se 33%"}, {"frequency_cm-1": 129, "symmetry": "B3g", "relative_intensity": null, "raman_active": true, "kinetic_energy": "Se 75%, Ho 25%", "motion": "stretches Ho–Se"}, {"frequency_cm-1": 131, "symmetry": "B3u (∥ a)", "relative_intensity": 61, "raman_active": false, "kinetic_energy": "Se 75%, Ho 25%", "motion": "stretches Ho–Se"}, {"frequency_cm-1": 134, "symmetry": "B2u (∥ b)", "relative_intensity": 98, "raman_active": false, "kinetic_energy": "Se 63%, Ho 37%", "motion": "stretches Ho–Se"}, {"frequency_cm-1": 134, "symmetry": "B1g", "relative_intensity": null, "raman_active": true, "kinetic_energy": "Se 84%, Ho 16%"}, {"frequency_cm-1": 134, "symmetry": "B1u (∥ c)", "relative_intensity": 56, "raman_active": false, "kinetic_energy": "Se 86%"}, {"frequency_cm-1": 137, "symmetry": "B2g", "relative_intensity": null, "raman_active": true, "kinetic_energy": "Se 86%"}, {"frequency_cm-1": 137, "symmetry": "Au", "relative_intensity": null, "raman_active": false, "kinetic_energy": "Se 94%"}, {"frequency_cm-1": 139, "symmetry": "Ag", "relative_intensity": null, "raman_active": true, "kinetic_energy": "Se 87%"}, {"frequency_cm-1": 139, "symmetry": "B1u (∥ c)", "relative_intensity": 100, "raman_active": false, "kinetic_energy": "Se 81%, Ho 19%", "motion": "stretches Ho–Se"}, {"frequency_cm-1": 139, "symmetry": "B2u (∥ b)", "relative_intensity": 9, "raman_active": false, "kinetic_energy": "Se 89%"}, {"frequency_cm-1": 142, "symmetry": "B2g", "relative_intensity": null, "raman_active": true, "kinetic_energy": "Se 70%, Ho 30%", "motion": "stretches Ho–Se"}, {"frequency_cm-1": 143, "symmetry": "B1g", "relative_intensity": null, "raman_active": true, "kinetic_energy": "Se 93%"}, {"frequency_cm-1": 149, "symmetry": "Au", "relative_intensity": null, "raman_active": false, "kinetic_energy": "Se 84%, Ho 16%", "motion": "stretches Ho–Se"}, {"frequency_cm-1": 150, "symmetry": "B3u (∥ a)", "relative_intensity": 0, "raman_active": false, "kinetic_energy": "Se 65%, Ho 35%", "motion": "stretches Ho–Se"}, {"frequency_cm-1": 151, "symmetry": "Ag", "relative_intensity": null, "raman_active": true, "kinetic_energy": "Se 84%, Ho 16%"}, {"frequency_cm-1": 155, "symmetry": "B1u (∥ c)", "relative_intensity": 0, "raman_active": false, "kinetic_energy": "Se 74%, Ho 26%", "motion": "stretches Ho–Se"}, {"frequency_cm-1": 157, "symmetry": "B3g", "relative_intensity": null, "raman_active": true, "kinetic_energy": "Se 60%, Ho 40%"}, {"frequency_cm-1": 158, "symmetry": "B1g", "relative_intensity": null, "raman_active": true, "kinetic_energy": "Se 88%", "motion": "stretches Ho–Se"}, {"frequency_cm-1": 159, "symmetry": "B3u (∥ a)", "relative_intensity": 50, "raman_active": false, "kinetic_energy": "Se 85%", "motion": "stretches Ho–Se"}, {"frequency_cm-1": 163, "symmetry": "Ag", "relative_intensity": null, "raman_active": true, "kinetic_energy": "Se 81%, Ho 19%", "motion": "stretches Ho–Se"}, {"frequency_cm-1": 166, "symmetry": "B3g", "relative_intensity": null, "raman_active": true, "kinetic_energy": "Se 78%, Ho 22%", "motion": "stretches Ho–Se"}, {"frequency_cm-1": 168, "symmetry": "B2u (∥ b)", "relative_intensity": 26, "raman_active": false, "kinetic_energy": "Se 85%, Ho 15%", "motion": "stretches Ho–Se"}, {"frequency_cm-1": 169, "symmetry": "Au", "relative_intensity": null, "raman_active": false, "kinetic_energy": "Se 88%"}, {"frequency_cm-1": 170, "symmetry": "B3g", "relative_intensity": null, "raman_active": true, "kinetic_energy": "Se 55%, Ho 45%", "motion": "stretches Ho–Se"}, {"frequency_cm-1": 171, "symmetry": "B2g", "relative_intensity": null, "raman_active": true, "kinetic_energy": "Se 80%, Ho 20%", "motion": "stretches Ho–Se"}, {"frequency_cm-1": 171, "symmetry": "B3u (∥ a)", "relative_intensity": 65, "raman_active": false, "kinetic_energy": "Ho 54%, Se 46%", "motion": "stretches Ho–Se"}, {"frequency_cm-1": 172, "symmetry": "B2u (∥ b)", "relative_intensity": 59, "raman_active": false, "kinetic_energy": "Se 69%, Ho 31%", "motion": "stretches Ho–Se"}, {"frequency_cm-1": 173, "symmetry": "B2g", "relative_intensity": null, "raman_active": true, "kinetic_energy": "Se 74%, Ho 26%", "motion": "stretches Ho–Se"}, {"frequency_cm-1": 174, "symmetry": "B1u (∥ c)", "relative_intensity": 29, "raman_active": false, "kinetic_energy": "Se 84%, Ho 16%", "motion": "stretches Ho–Se"}, {"frequency_cm-1": 178, "symmetry": "B2u (∥ b)", "relative_intensity": 0, "raman_active": false, "kinetic_energy": "Se 56%, Ho 44%", "motion": "stretches Ho–Se"}, {"frequency_cm-1": 181, "symmetry": "B2g", "relative_intensity": null, "raman_active": true, "kinetic_energy": "Se 57%, Ho 43%", "motion": "stretches Ho–Se"}, {"frequency_cm-1": 190, "symmetry": "B1g", "relative_intensity": null, "raman_active": true, "kinetic_energy": "Se 88%", "motion": "stretches Ho–Se"}, {"frequency_cm-1": 194, "symmetry": "Ag", "relative_intensity": null, "raman_active": true, "kinetic_energy": "Se 97%", "motion": "stretches Ho–Se"}, {"frequency_cm-1": 195, "symmetry": "B1u (∥ c)", "relative_intensity": 22, "raman_active": false, "kinetic_energy": "Se 99%", "motion": "stretches Ho–Se"}, {"frequency_cm-1": 207, "symmetry": "B1g", "relative_intensity": null, "raman_active": true, "kinetic_energy": "Se 75%, Ho 25%", "motion": "stretches Ho–Se"}, {"frequency_cm-1": 210, "symmetry": "Au", "relative_intensity": null, "raman_active": false, "kinetic_energy": "Se 77%, Ho 23%", "motion": "stretches Ho–Se"}]}, "structure": {"origin_choice": 2, "cell": {"a": 8.101, "b": 11.363, "c": 24.185}, "sites": [["Ho", "16g", 0.125, 0.125, 0.0409], ["Ho", "16g", 0.125, 0.125, 0.3776], ["Se", "16e", 0.369, 0.125, 0.125], ["Se", "32h", 0.1185, 0.3731, 0.2064]], "relaxed_in": "r²SCAN+rVV10", "starting_structure": "a calculated one from the Materials Project"}, "ground_state": {"method": "r²SCAN+rVV10", "program": "our DFT code", "energy_above_hull_meV_per_atom": 0, "magnetic_order_without_4f_moments": "none"}, "notes_on_the_results": {"notes": ["The second strongest line, at 134 cm⁻¹, is 98% as strong as the strongest, so a small error could make them change places.", "The Born charges, as means over directions and each element's atoms, are 3.84 for Ho and −2.56 for Se. A line's dipole needn't follow from the mean Born charges, since their principal values run from 2.57 to 5.57 for Ho and from −3.68 to −1.65 for Se."]}, "run_times": {"this_property": ["Our DFT code, r²SCAN+rVV10 finite-difference Γ-point phonons with their ground state (20 atoms, 32 k-points): 15 min on 16 vCPUs (AMD EPYC).", "Our DFT code, r²SCAN DFPT permittivity and Born charges with their ground state (20 atoms, 32 k-points, 64-point k-mesh for the field's response in a reduced basis): 8.0 min on 16 vCPUs (AMD EPYC).", "Together these used 6.0 vCPU-hours."]}}